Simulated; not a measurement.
{"formula": "Sr2(SO3)(SO4)", "space_group": "Cm", "property": "phonon spectrum", "method": {"name": "harmonic phonons by finite displacements in r²SCAN", "program": "The DFT code for the forces and phonopy 4.13 for the interpolation, with our own scripts for the force constants and sums", "known_error": "In our tests of r²SCAN on insulators without moments, the highest optical frequency at Γ, without any longitudinal shift, was typically 1.3% from the measured one (91 crystals) and the entropy at 298 K 1.2% (62), with nine in ten within about 6 and 4%, but one soft polar mode was 30% too low."}, "notes": ["The force constants are from frozen waves at 6 distinct wavevectors, on a superlattice that is at least 9 Å across.", "The LO–TO splitting is from Born charges and ε∞ found by perturbation theory with r²SCAN.", "The optical frequencies at Γ are without the shift of the longitudinal modes.", "The sums over the modes are given whether or not the crystal survives to each temperature, and leave out anharmonicity and thermal expansion.", "An instability between the calculated wavevectors could be missed, as could a weak one to a uniform strain.", "The Debye temperature is that of a Debye spectrum with the same mean frequency, and can lie far from the usual one, which rests on the sound waves.", "The dispersion's lines are in the reciprocal axes of the conventional cell, and run from Γ up to the wave that doubles the primitive cell. A point with * is interpolated, which is least sure for the lowest branches, and can make a real mode imaginary. At ζ = 0 the longitudinal modes have their shift for that direction. On a superlattice under 10 Å across, a low mode with * can be off by half or more, as one was in our test of HfVGe. Here the interpolation may well make the lowest modes too soft.", "Wavevectors q are in the reciprocal axes of the conventional cell.", "The remaining notes are on the crystal's structure and ground state.", "The gap in r²SCAN is typically 20 to 30% too narrow, by our tests."], "caution": "Some of these results are doubtful; see the notes after them.", "structure": {"cell": {"a": 8.354, "b": 8.654, "c": 4.893, "beta": 111.24}, "sites": [["Sr", "4b", 0, 0.2286, 0], ["S", "2a", 0.2499, 0, 0.6167], ["S", "2a", 0.7433, 0, 0.3843], ["O", "2a", 0.1758, 0, 0.2929], ["O", "2a", 0.4406, 0, 0.7246], ["O", "2a", 0.8534, 0, 0.7093], ["O", "4b", 0.1959, 0.1425, 0.728], ["O", "4b", 0.3, 0.3567, 0.2588]], "relaxed_in": "r²SCAN", "starting_structure": "a calculated one from the Alexandria database"}, "values": {"has_imaginary_modes": false, "highest_frequency_cm-1": 1181, "optical_frequencies_at_gamma_cm-1": [70, 104, 112, 118, 128, 141, 152, 158, 181, 196, 202, 209, 218, 223, 243, 434, 454, 486, 517, 588, 603, 623, 644, 935, 945, 982, 987, 1091, 1120, 1123], "highest_longitudinal_frequency_at_gamma_cm-1": 1181, "frequencies_at_zone_boundary_cm-1": {"q = (1, 0, 1/2)": [43, 67, 77, 91, 110, 116, 128, 139, 146, 148, 170, 186, 191, 192, 208, 218, 224, 238, 429, 451, 490, 516, 591, 607, 622, 644, 958, 962, 987, 991, 1112, 1129, 1141], "q = (1/2, 1/2, 0)": [48, 62, 77, 83, 96, 110, 121, 132, 140, 159, 174, 186, 201, 204, 210, 220, 237, 249, 433, 454, 485, 514, 590, 609, 623, 650, 936, 961, 988, 1001, 1096, 1120, 1165], "q = (1/2, 1/2, 1/2)": [51, 80, 98, 105, 107, 112, 134, 145, 152, 166, 171, 175, 184, 197, 206, 216, 219, 241, 430, 446, 487, 517, 592, 604, 623, 647, 948, 961, 988, 998, 1102, 1129, 1156], "q = (1, 0, 0)": [54, 72, 83, 96, 101, 107, 120, 137, 151, 151, 181, 201, 202, 203, 211, 220, 223, 255, 435, 454, 480, 511, 589, 602, 627, 648, 939, 957, 988, 988, 1100, 1140, 1152], "q = (0, 0, 1/2)": [67, 68, 83, 112, 116, 125, 147, 148, 153, 157, 173, 191, 193, 196, 205, 210, 218, 241, 428, 446, 481, 515, 591, 610, 621, 648, 944, 958, 987, 1005, 1097, 1117, 1179]}, "dispersion_cm-1": {"(ζ, 0, 0)": {"ζ = 0": [0, 0, 0, 70, 104, 112, 118, 128, 141, 152, 159, 191, 202, 209, 218, 223, 243, 256, 435, 454, 486, 517, 592, 617, 623, 644, 935, 945, 987, 999, 1096, 1120, 1162], "ζ = 1/2*": [51, 52, 78, 82, 102, 105, 131, 136, 139, 151, 157, 189, 206, 206, 212, 225, 243, 247, 433, 455, 484, 513, 592, 610, 625, 647, 936, 953, 987, 995, 1098, 1134, 1153], "ζ = 1": [54, 72, 83, 96, 101, 107, 120, 137, 151, 151, 181, 201, 202, 203, 211, 220, 223, 255, 435, 454, 480, 511, 589, 602, 627, 648, 939, 957, 988, 988, 1100, 1140, 1152]}, "(0, ζ, 0)": {"ζ = 0": [0, 0, 0, 71, 104, 112, 118, 128, 141, 158, 170, 181, 196, 203, 209, 221, 232, 281, 434, 454, 488, 519, 588, 603, 623, 653, 935, 982, 987, 989, 1091, 1123, 1169], "ζ = 1/2*": [34, 56, 75, 80, 92, 116, 120, 125, 152, 159, 174, 180, 196, 206, 209, 221, 224, 270, 434, 454, 484, 515, 588, 603, 625, 651, 937, 974, 985, 988, 1095, 1131, 1161], "ζ = 1": [54, 72, 83, 96, 101, 107, 120, 137, 151, 151, 181, 201, 202, 203, 211, 220, 223, 255, 435, 454, 480, 511, 589, 602, 627, 648, 939, 957, 988, 988, 1100, 1140, 1152]}, "(0, 0, ζ)": {"ζ = 0": [0, 0, 0, 70, 109, 112, 118, 140, 141, 152, 162, 196, 202, 208, 218, 223, 243, 244, 434, 455, 486, 517, 588, 609, 623, 644, 945, 953, 987, 1002, 1098, 1120, 1180], "ζ = 1/4*": [46, 54, 65, 82, 115, 122, 131, 141, 146, 155, 166, 193, 201, 202, 204, 220, 234, 244, 431, 451, 484, 515, 589, 610, 622, 646, 945, 955, 987, 1003, 1098, 1119, 1179], "ζ = 1/2": [67, 68, 83, 112, 116, 125, 147, 148, 153, 157, 173, 191, 193, 196, 205, 210, 218, 241, 428, 446, 481, 515, 591, 610, 621, 648, 944, 958, 987, 1005, 1097, 1117, 1179]}}, "density_of_states": {"bin_width_cm-1": 100, "percent_of_modes": [12, 28, 15, 0, 9, 6, 9, 0, 0, 12, 1, 8]}, "mean_frequency_cm-1": 435, "mean_frequency_by_element_cm-1": {"Sr": 130, "S": 599, "O": 475}, "debye_temperature_of_the_mean_frequency_K": 834, "widest_gap_cm-1": 282, "branch_groups": [{"branches": 18, "range_cm-1": [0, 281], "kinetic_energy_percent": {"O": 53, "Sr": 33, "S": 13}}, {"branches": 1, "range_cm-1": [428, 435], "kinetic_energy_percent": {"O": 98}}, {"branches": 1, "range_cm-1": [446, 456], "kinetic_energy_percent": {"O": 88, "S": 12}}, {"branches": 1, "range_cm-1": [480, 490], "kinetic_energy_percent": {"O": 99}}, {"branches": 1, "range_cm-1": [511, 519], "kinetic_energy_percent": {"O": 90}}, {"branches": 1, "range_cm-1": [587, 595], "kinetic_energy_percent": {"O": 78, "S": 22}}, {"branches": 2, "range_cm-1": [602, 628], "kinetic_energy_percent": {"O": 74, "S": 26}}, {"branches": 1, "range_cm-1": [643, 653], "kinetic_energy_percent": {"O": 79, "S": 21}}, {"branches": 4, "range_cm-1": [935, 1007], "kinetic_energy_percent": {"O": 73, "S": 27}}, {"branches": 3, "range_cm-1": [1091, 1181], "kinetic_energy_percent": {"O": 55, "S": 45}}], "zero_point_energy_meV_per_atom": 80.9, "vibrational_free_energy_meV_per_atom": {"50 K": 81, "100 K": 78, "200 K": 67, "298 K": 48, "600 K": -43, "1000 K": -215}, "vibrational_entropy_J_per_K_mol_atoms": {"50 K": 2.2, "100 K": 6.9, "200 K": 15.1, "298 K": 21.5, "600 K": 35.3, "1000 K": 47.0}, "isochoric_heat_capacity_J_per_K_mol_atoms": {"50 K": 4.3, "100 K": 9.4, "200 K": 14.4, "298 K": 17.4, "600 K": 21.9, "1000 K": 23.7}, "isochoric_specific_heat_at_298_K_J_per_g_K": 0.544, "mean_on_site_force_constant_N_per_m": {"Sr": 111, "S": 999, "O": 323}, "rms_displacement_along_one_axis_at_298_K_Å": null, "rms_displacement_along_one_axis_at_0_K_Å": null, "rms_displacement_by_axis_at_298_K_Å": null}, "ground_state": {"method": "r²SCAN", "program": "dft", "energy_above_hull_meV_per_atom": 89, "magnetic_order": "none"}, "notes_on_the_results": {"notes": ["No mode is imaginary at the wavevectors that were calculated. Between them the interpolation dips to 11i cm⁻¹ in a few modes, which is probably its own error. Calculated directly at q = (1/3, 0, −1/6), where it gave 11i, the lowest mode is 16 cm⁻¹.", "The zone's boundary is listed only where a wave doubles the cell. The softest mode there has 73% of its kinetic energy on Sr and 23% on O.", "The displacements are unsettled and may be far off, and the sums at 50 to 200 K are less sure than the rest, since they rest on the longest waves, which the interpolation makes too soft."]}, "run_times": {"this_property": ["r²SCAN single point, 163 runs: from 10 s (11 atoms, 64 k-points) to 40 s (22 atoms, 32 k-points) on 4 vCPUs (Intel Xeon), summing to 70 min.", "r²SCAN single point, 19 runs (66 atoms, 15 k-points): 15 to 47 s each on 16 vCPUs, summing to 8.8 min.", "r²SCAN DFPT permittivity and Born charges with their ground state (11 atoms, 60 k-points, further k-points of its own for the field's response): 17 s on 16 vCPUs (Intel Xeon).", "phonopy, phonon spectrum and thermal properties from given force constants (11 atoms): 5 s on 4 vCPUs (AMD EPYC).", "phonopy, phonon density of states from given force constants (11 atoms): 3 s on 4 vCPUs (AMD EPYC).", "phonopy, phonon dispersion from given force constants (11 atoms): 2 s on 4 vCPUs (AMD EPYC).", "Together these used 7.1 vCPU-hours."]}}